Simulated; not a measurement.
{"formula": "Rb2W2O3(O2)4·3H2O", "space_group": "P-1", "property": "band gap", "method": {"name": "HSE06, without phonons or spin–orbit coupling, but for the values that name the coupling", "program": "dft", "known_error": "In our tests on 35 oxides of early transition metals to which it gave over 4 eV, HSE06's gap was always wider than the measured one, mostly an edge of absorption, by 1.0 eV on average."}, "notes": ["HSE06's band edges were sought on its k-mesh, at points where the ground state's bands lie at or near their edges, and where its own levels pointed to a narrower gap. So a place that symmetry doesn't fix is usually taken from those bands, and is only rough.", "The change that spin–orbit coupling makes to the gap is from HSE06 made self-consistent with it.", "Coordinates of k are in the reciprocal axes of the conventional cell."], "values": {"band_gap_eV": 4.83, "gap_type": "indirect, but nearly direct", "valence_top_at": "zone-boundary point k = (0.5, 0, −0.5)", "conduction_bottom_at": "near k = (0.19, −0.29, 0.26)", "least_direct_gap_eV": 4.85, "least_direct_gap_at": "near k = (0.14, −0.42, 0.16)", "band_gap_with_spin_orbit_eV": 4.77, "least_direct_gap_with_spin_orbit_eV": 4.79}, "structure": {"cell": {"a": 6.384, "b": 8.019, "c": 12.364, "alpha": 104.76, "beta": 92.66, "gamma": 104.47}, "sites": [["Rb", "2i", 0.0967, 0.2635, 0.0397], ["Rb", "2i", 0.2141, 0.2316, 0.3607], ["W", "2i", 0.1852, 0.7014, 0.3739], ["W", "2i", 0.4477, 0.8806, 0.1556], ["O", "2i", 0.0273, 0.163, 0.6533], ["O", "2i", 0.1071, 0.5112, 0.2634], ["O", "2i", 0.1063, 0.2893, 0.5863], ["O", "2i", 0.2157, 0.5952, 0.4965], ["O", "2i", 0.2529, 0.6413, 0.0897], ["O", "2i", 0.2742, 0.012, 0.1462], ["O", "2i", 0.2745, 0.962, 0.5255], ["O", "2i", 0.2783, 0.9396, 0.7701], ["O", "2i", 0.2913, 0.9908, 0.8942], ["O", "2i", 0.3208, 0.3027, 0.8355], ["O", "2i", 0.3749, 0.7152, 0.0063], ["O", "2i", 0.3933, 0.8538, 0.3065], ["O", "2i", 0.4263, 0.6625, 0.4564], ["O", "2i", 0.4217, 0.5937, 0.7456], ["H", "2i", 0.1676, 0.0161, 0.5631], ["H", "2i", 0.2058, 0.2442, 0.7716], ["H", "2i", 0.3313, 0.5118, 0.6782], ["H", "2i", 0.3491, 0.6875, 0.7687], ["H", "2i", 0.3831, 0.4217, 0.8253], ["H", "2i", 0.4034, 0.0049, 0.5818]], "relaxed_in": "r²SCAN", "starting_structure": "a calculated one from the Materials Project"}, "ground_state": {"method": "r²SCAN", "program": "dft", "energy_above_hull_meV_per_atom": 133, "band_gap_eV": 3.54, "band_gap_with_spin_orbit_eV": 3.47, "magnetic_order": "none"}, "run_times": {"this_property": ["HSE06 single point with band energies, 2 runs (48 atoms): 46 s (8 k-points, bands at 4 k-points) and 70 s (12 k-points, bands at 8 k-points) on 16 vCPUs (Intel Xeon 6975P-C).", "HSE06+SOC single point with band energies (48 atoms, 8 k-points, bands at 4 k-points): 3.5 min on 32 vCPUs (AMD EPYC).", "Together these used 2.4 vCPU-hours."]}}